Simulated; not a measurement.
{"series": "Ions by the loss of CO from RuFₙ(CO), in the gas", "what_changes": "the number of F ligands, n", "about": "These values are gathered from the members' own records, and the series may have further members that aren't given here. A pair of members is compared in the methods that have both. The methods disagree on it if two put it in opposite orders, each by more than any stated margin, and it's otherwise too close to tell if one is within that margin. Signs are counted likewise. A percentage is null where the mean size is within the margin. Agreement between methods doesn't show that they're right.", "quantities": [{"quantity": "the threshold at 0 K of dissociative ionisation, in eV", "methods_and_checks": ["A threshold is the least energy that an electron has to bring for the parts at rest, with no barrier or resonance calculated, and a negative one means that the step gives out energy. Single points in PySCF, in a triple-zeta basis with diffuse functions (quadruple zeta for CCSD(T)), on ωB97X-D3(BJ) structures, with a shared spin–orbit shift and, unless the value is vertical, zero-point energy. A member may never have been made. Each ion has the lowest form that any start reached. Other isomers weren't searched for, and may lie lower. The check that follows covers only the members that are marked as within it. On 16 measured thresholds of dissociative ionisation (of halomethanes, three hydrides and three carbonyls), ωB97M-V is off by a mean of 0.25 eV (2.1%), which passes the limit of 3% that was set beforehand, as do its trends."], "members": [{"member": "e⁻ + Ru(CO) → Ru⁺ + CO + 2 e⁻", "note": "CCSD(T) is unsure, since its triples move it by 0.65 eV for this value. One determinant may give only part of the spin–orbit lowering of the free Ru⁺, so thresholds that produce it may be too high.", "ωB97M-V": 8.79, "PBE0-D3(BJ)": 9.43, "r²SCAN-D4": 9.93, "B2GP-PLYP-D3(BJ)": 9.32, "CCSD(T)": 9.14}, {"member": "e⁻ + RuF(CO) → RuF⁺ + CO + 2 e⁻", "ωB97M-V": 9.99, "PBE0-D3(BJ)": 10.39, "r²SCAN-D4": 10.62, "B2GP-PLYP-D3(BJ)": 10.32, "CCSD(T)": 10.19}, {"member": "e⁻ + RuF2(CO) → RuF2⁺ + CO + 2 e⁻", "ωB97M-V": 11.21, "PBE0-D3(BJ)": 11.52, "r²SCAN-D4": 11.7, "B2GP-PLYP-D3(BJ)": 11.45, "CCSD(T)": 11.42}], "agreement": {"margin": 0.05, "all methods": {"on_each_member's_sign": {"agree": 3, "disagree": 0}, "on_each_pair's_order": {"agree": 3, "disagree": 0}}, "PBE0-D3(BJ) against ωB97M-V": {"on_each_member's_sign": {"agree": 3, "disagree": 0}, "on_each_pair's_order": {"agree": 3, "disagree": 0}, "mean_difference": 0.45, "mean_absolute_difference_as_percent_of_the_mean_size": 4.5, "mean_absolute_difference_in_changes_between_members_as_percent_of_their_mean_size": 13.6}, "r²SCAN-D4 against ωB97M-V": {"on_each_member's_sign": {"agree": 3, "disagree": 0}, "on_each_pair's_order": {"agree": 3, "disagree": 0}, "mean_difference": 0.753, "mean_absolute_difference_as_percent_of_the_mean_size": 7.5, "mean_absolute_difference_in_changes_between_members_as_percent_of_their_mean_size": 26.9}, "B2GP-PLYP-D3(BJ) against ωB97M-V": {"on_each_member's_sign": {"agree": 3, "disagree": 0}, "on_each_pair's_order": {"agree": 3, "disagree": 0}, "mean_difference": 0.367, "mean_absolute_difference_as_percent_of_the_mean_size": 3.7, "mean_absolute_difference_in_changes_between_members_as_percent_of_their_mean_size": 12.0}, "CCSD(T) against ωB97M-V": {"on_each_member's_sign": {"agree": 3, "disagree": 0}, "on_each_pair's_order": {"agree": 3, "disagree": 0}, "mean_difference": 0.253, "mean_absolute_difference_as_percent_of_the_mean_size": 2.5, "mean_absolute_difference_in_changes_between_members_as_percent_of_their_mean_size": 6.2}}}, {"quantity": "the threshold at 0 K of dissociative attachment, with the electron on what remains, in eV", "methods_and_checks": ["A threshold is the least energy that an electron has to bring for the parts at rest, with no barrier or resonance calculated, and a negative one means that the step gives out energy. Single points in PySCF, in a triple-zeta basis with diffuse functions (quadruple zeta for CCSD(T)), on ωB97X-D3(BJ) structures, with a shared spin–orbit shift and, unless the value is vertical, zero-point energy. A member may never have been made. Each ion has the lowest form that any start reached. Other isomers weren't searched for, and may lie lower. Thresholds of attachment aren't checked against measurements."], "members": [{"member": "e⁻ + Ru(CO) → Ru⁻ + CO", "note": "One determinant may give only part of the spin–orbit lowering of the free Ru⁻, so thresholds that produce it may be too high.", "ωB97M-V": 0.96, "PBE0-D3(BJ)": 1.34, "r²SCAN-D4": 1.58, "B2GP-PLYP-D3(BJ)": 1.31, "CCSD(T)": 0.89}, {"member": "e⁻ + RuF(CO) → RuF⁻ + CO", "ωB97M-V": 0.55, "PBE0-D3(BJ)": 0.93, "r²SCAN-D4": 1.01, "B2GP-PLYP-D3(BJ)": 0.79, "CCSD(T)": 0.49}, {"member": "e⁻ + RuF2(CO) → RuF2⁻ + CO", "ωB97M-V": -1.09, "PBE0-D3(BJ)": -0.61, "r²SCAN-D4": -0.4, "B2GP-PLYP-D3(BJ)": -0.94, "CCSD(T)": -1.08}], "agreement": {"margin": 0.05, "all methods": {"on_each_member's_sign": {"agree": 3, "disagree": 0}, "on_each_pair's_order": {"agree": 3, "disagree": 0}}, "PBE0-D3(BJ) against ωB97M-V": {"on_each_member's_sign": {"agree": 3, "disagree": 0}, "on_each_pair's_order": {"agree": 3, "disagree": 0}, "mean_difference": 0.413, "mean_absolute_difference_as_percent_of_the_mean_size": 47.7, "mean_absolute_difference_in_changes_between_members_as_percent_of_their_mean_size": 4.9}, "r²SCAN-D4 against ωB97M-V": {"on_each_member's_sign": {"agree": 3, "disagree": 0}, "on_each_pair's_order": {"agree": 3, "disagree": 0}, "mean_difference": 0.59, "mean_absolute_difference_as_percent_of_the_mean_size": 68.1, "mean_absolute_difference_in_changes_between_members_as_percent_of_their_mean_size": 11.2}, "B2GP-PLYP-D3(BJ) against ωB97M-V": {"on_each_member's_sign": {"agree": 3, "disagree": 0}, "on_each_pair's_order": {"agree": 3, "disagree": 0}, "mean_difference": 0.247, "mean_absolute_difference_as_percent_of_the_mean_size": 28.5, "mean_absolute_difference_in_changes_between_members_as_percent_of_their_mean_size": 9.8}, "CCSD(T) against ωB97M-V": {"on_each_member's_sign": {"agree": 3, "disagree": 0}, "on_each_pair's_order": {"agree": 3, "disagree": 0}, "mean_difference": -0.04, "mean_absolute_difference_as_percent_of_the_mean_size": 5.4, "mean_absolute_difference_in_changes_between_members_as_percent_of_their_mean_size": 3.9}}}]}